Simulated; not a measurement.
{"formula": "Tl2Hg2PdCl8", "space_group": "C2/m", "property": "lattice thermal conductivity", "of": {"temperature_K": 300}, "method": {"name": "the phonons' Boltzmann equation with three-phonon, four-phonon and isotope scattering, and wave-like tunnelling between branches, on forces from r²SCAN+rVV10", "program": "The DFT code, phono3py 4.13 and FourPhonon 1.3, with our own scripts for the force constants", "known_error": "In our tests near 300 K, some in PBEsol, crystals that were too anharmonic for this method or had imaginary modes came out at 0.3 to 4 times the measured value."}, "notes": ["Wavevectors q are in the reciprocal axes of the conventional cell.", "The vibrations are calculated without spin–orbit coupling, which can shift them with such heavy atoms.", "The remaining notes are on the crystal's structure and ground state.", "In our tests on compounds of Rh, Ir, Pd, Pt or Au with oxygen or a halogen, the gap in r²SCAN+rVV10 was typically 30 to 50% narrower than HSE06's, which may itself be too wide."], "caution": "Some of these results are doubtful; see the notes after them.", "values": {"conductivity_W_per_m_K": null}, "structure": {"cell": {"a": 11.287, "b": 6.633, "c": 9.571, "beta": 108.74}, "sites": [["Tl", "4i", 0.3983, 0, 0.1663], ["Hg", "4i", 0.134, 0, 0.4029], ["Pd", "2a", 0, 0, 0], ["Cl", "4i", 0.0849, 0, 0.6959], ["Cl", "4i", 0.3517, 0, 0.5068], ["Cl", "8j", 0.138, 0.2431, 0.1305]], "relaxed_in": "r²SCAN+rVV10", "starting_structure": "a measured one from the Crystallography Open Database"}, "ground_state": {"method": "r²SCAN+rVV10", "program": "dft", "energy_above_hull_meV_per_atom": 0, "magnetic_order": "none"}, "notes_on_the_results": {"notes": ["The conductivity isn't settled, since at 300 K the calculated widths of its phonons are on average 16.7% of their frequencies, counting none as over 100%, and we trust this perturbation theory only up to 8%. Without four-phonon scattering, whose calculated rates are unsure once they are so high, the mean width would be 7.4%. The fitted force constants give no imaginary phonon.", "The solution itself came to 0.25 W/(m K), as a mean over directions. That and the figures below may be far off, and count as no values. In our tests, crystals that were too anharmonic mostly came out at 0.4 to 0.9 times their measured conductivities, but CuI at 4 times. The force constants were fitted to the forces in 108 randomly displaced supercells, with Born charges found by perturbation theory with r²SCAN.", "By direction, the solution came to 0.29 W/(m K) along a, 0.26 along b and 0.19 along c, and its principal values are 0.19, 0.26 and 0.31. The lowest lies 9° from c.", "The heat capacity is 1.51 MJ/(m³ K). In displacements as large as classical thermal motion's, the cubic forces are 22% of the harmonic ones. The strongest bonds set that figure, which says little of a loosely held atom. Over all the modes, most of which carry little heat, the phonons' widths are on average 16.7% of their frequencies, and would be 7.4% without four-phonon scattering. Four-phonon collisions make 44% of the scattering of those that carry the heat.", "Half of the heat is carried by phonons below 31 cm⁻¹, and nine tenths below 188, in a spectrum that reaches 347 and whose widest gap runs from 200 to 271. Half is carried by free paths of over 0.90 nm, in modes that hold 2.7% of the heat capacity. Half is carried by phonons that are faster than 0.96 km/s, and half by those that live longer than 1.2 ps. These medians follow whichever modes still carry the heat, so more scattering can raise them.", "By frequency, in steps of 50 cm⁻¹ from zero, the shares of the heat are 60, 18, 6, 10, 0 and 2%, with 3% above 300. By branch, counted from the lowest at each wavevector, the first 6 carry 9, 25, 12, 3, 1 and 2%, and the other 33 together 47%.", "These are the 8 modes with the largest shares of the heat on this mesh of 630 wavevectors, each with its number of equivalent wavevectors, its frequency, speed and lifetime, and their joint share: branch 2 at q = (0, 0, 1/7), ×2, 7 cm⁻¹, 1.5 km/s, 46 ps, 6.1%; branch 3 at q = (1/5, 0, 0), ×2, 18 cm⁻¹, 2.8 km/s, 11 ps, 5.8%; branch 2 at q = (0, 1/9, 1/7), ×4, 10 cm⁻¹, 1.3 km/s, 10 ps, 1.9%; branch 2 at q = (0, 1/9, 0), ×2, 6 cm⁻¹, 1.1 km/s, 21 ps, 1.7%; branch 2 at q = (1/5, 0, −1/7), ×2, 10 cm⁻¹, 1.4 km/s, 11 ps, 1.5%; branch 3 at q = (1/5, 1/9, 0), ×4, 20 cm⁻¹, 2.1 km/s, 3.0 ps, 1.4%; branch 2 at q = (0, 0, 2/7), ×2, 14 cm⁻¹, 1.4 km/s, 14 ps, 1.3%; branch 2 at q = (1/5, 0, −2/7), ×2, 13 cm⁻¹, 1.3 km/s, 13 ps, 1.1%. The modes nearest Γ also stand for the longer waves that the mesh misses, so their shares, and those of the lowest frequencies, depend on the mesh. The four-phonon rates are sampled at random, so the lifetime and share of a mode that is scattered mostly that way can be far off.", "It would be 65% higher without four-phonon scattering, 1% higher with one isotope of each element, and the same by relaxation times, which treat every collision as resisting the flow. Tunnelling between modes gives 57% of it, or 0.15 W/(m K), which is left out of the shares of the heat above. Our own correction for the longest sound waves, which phono3py's mesh samples poorly, gives 5% of the conductivity. In grains of 100 nm, whose walls scatter every phonon, it is 0.25 W/(m K), or 100% as much. That includes 0.15 W/(m K) of tunnelling, which was calculated again with the walls' scattering added to the modes' widths. Of the heat in those grains, tunnelling aside, half is carried below 36 cm⁻¹ and nine tenths below 189, and the lowest three branches carry 43%. With tunnelling, the conductivity within such a grain is 0.28 W/(m K) along a, 0.26 along b and 0.19 along c. Tunnelling isn't calculated again for the mean values without four-phonon scattering and with one isotope of each element, but is held at 0.15 W/(m K).", "By the fitted force constants, the lowest optical mode at Γ is 25 cm⁻¹, moving the atoms mostly along b, with 91% of its kinetic energy on Hg; and the lowest mode of the waves that double the cell, at q = (0, 0, 1/2), is 11 cm⁻¹, moving the atoms mostly along b, with 40% of its kinetic energy on Hg, 38% on Tl and 16% on Cl. Under 40 cm⁻¹ the fit can be off by tens of cm⁻¹, and can hide a weak instability. A mode can be low because its atoms are heavy, so these shares needn't show which atom is held most loosely.", "At 300 K its phonons are strongly damped. Heat then also shifts their frequencies, which is left out, and can change the value by a third or more.", "A separate calculation of its harmonic spectrum, by frozen waves, found no imaginary mode at its own wavevectors."]}, "run_times": {"this_property": ["Drawing of randomly displaced supercells: 2 s on 4 vCPUs (AMD EPYC).", "r²SCAN+rVV10 single point, 112 runs: from 8 s (39 atoms, 2×2×2 k-mesh) to 34 s (65 atoms, 12 k-points) on 16 vCPUs (AMD EPYC), summing to 30 min.", "r²SCAN DFPT permittivity and Born charges with their ground state (13 atoms, 48 k-points, further k-points of its own for the field's response): 27 s on 16 vCPUs (AMD EPYC).", "phono3py and FourPhonon, phonon Boltzmann transport with three-phonon scattering and randomly sampled four-phonon processes, after a fit of force constants to given forces (13 atoms, 630 three-phonon q-points): 7.1 min on 16 vCPUs (AMD EPYC).", "Together these used 10 vCPU-hours."]}}